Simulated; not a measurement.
{"formula": "Rb2SnCl4F2", "space_group": "C2/m", "property": "refractive index and optical absorption", "method": {"name": "r²SCAN+rVV10 by independent particles, moved to HSE06's gap, without excitons, local fields, phonons or spin–orbit coupling", "program": "dft", "known_error": "In our tests on 54 crystals with direct gaps over 1.2 eV, it missed the refractive index measured below the gap by 3% on average, while Abbe numbers were about a quarter too high, and absorption near the edge was often only half the measured."}, "notes": ["The onsets rest on HSE06's gap, which is too narrow in such halides, and leave out excitons, which lower a real edge and so take back part of that error. In our tests on five, that gap lay from 1.5 eV under the measured edge of absorption to 0.3 above it.", "If this is a halide perovskite, its gap with the coupling is far too narrow: in our tests by 0.5 eV with germanium, and in static cubic cells by 1.1 to 2.1 with tin and 1.5 with lead.", "The remaining notes are on the crystal's structure and ground state.", "The gap of a halide in r²SCAN+rVV10 is typically 25 to 35% too narrow, by our tests."], "structure": {"cell": {"a": 11.274, "b": 7.011, "c": 5.647, "beta": 101.52}, "sites": [["Rb", "4i", 0.3305, 0, 0.6745], ["Sn", "2a", 0, 0, 0], ["Cl", "8j", 0.0967, 0.2485, 0.8032], ["F", "4i", 0.1419, 0, 0.2708]], "relaxed_in": "r²SCAN+rVV10", "starting_structure": "a calculated one from the Alexandria database"}, "values": {"refractive_index_at_long_wavelengths": 1.66, "electronic_permittivity": 2.76, "refractive_index_at_589_nm": 1.68, "refractive_index_at_589_nm_by_polarisation": {"at 50° from c": 1.62, "at 38° from a": 1.71, "along b": 1.72}, "birefringence_at_long_wavelengths": 0.089, "birefringence_at_589_nm": 0.099, "abbe_number": 46, "onset_of_direct_absorption_at_1_per_μm_eV": 5.26, "onset_above_band_gap_eV": 0.47, "onset_of_direct_absorption_at_10_per_μm_eV": 5.56, "direct_absorption_at_589_nm_per_μm": 0, "efficiency_of_an_ideal_solar_cell_0.5_μm_thick_by_direct_absorption_percent": 0.0}, "ground_state": {"method": "r²SCAN+rVV10", "program": "dft", "energy_above_hull_meV_per_atom": 34, "magnetic_order": "none"}, "notes_on_the_results": {"notes": ["Every transition is moved up by 0.87 eV, which makes the least direct gap 4.79 eV, as in HSE06. That is also its band gap.", "The transition across r²SCAN+rVV10's least direct gap, at Γ, is forbidden or nearly so: its Kane energy 2|p|²/m is under 0.01 eV. The first transition at that point whose mean Kane energy is 1 eV or more lies 0.47 eV higher.", "Direct absorption that is under 1 per μm, but can still matter in a thick piece, begins at the least direct gap of 4.79 eV.", "Some polarisation reaches 1 per μm at 5.25 eV, and at 5.47 eV all of them do, a spread of 0.22 eV. The first polarisation lies at 43° from c and the last at 31° from a, 89° apart.", "Up to 12 eV, the mean ε₂, smoothed by 0.1 eV, has peaks of 0.84 at 5.7 eV, 1.5 at 7.2 eV, 3.0 at 8.6 eV and 4.2 at 10.0 eV."]}, "run_times": {"this_property": ["HSE06 single point with band energies (9 atoms, 36 k-points, bands at 4 k-points): 13 s on 16 vCPUs (Intel Xeon).", "r²SCAN+rVV10 single point with independent-particle optics (9 atoms, 72 k-points, 78 bands, k·p interpolation between the k-points): 56 s on 4 vCPUs (Intel Xeon).", "r²SCAN+rVV10 single point with independent-particle optics (9 atoms, 72 k-points, 1 k-point for the optics, 21 empty bands): 29 s on 4 vCPUs (Intel Xeon).", "Together these used 9.1 vCPU-minutes."]}}